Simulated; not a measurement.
{"formula": "TlVBr2F", "space_group": "P4/mmm", "property": "band gap", "method": {"name": "HSE06, without phonons or spin–orbit coupling, but for the values that name the coupling", "program": "dft", "known_error": "In our tests on 44 magnetic insulators of 3d metals, HSE06 missed the measured gap, mostly an edge of absorption, by 0.7 eV on average, and was usually too wide."}, "notes": ["Whether the gap is direct is judged in the zone of the magnetic cell, which is twice as large as the crystal's primitive cell and folds its bands.", "HSE06 can hold up moments and open a false gap in a compound that is really a metal, as many with one d electron or a mixed valence are.", "That is with the moments along c, and is only an estimate, since a magnet's band edges may be other states in the two methods.", "The remaining notes are on the crystal's structure and ground state.", "r²SCAN+U+rVV10 can choose the wrong magnetic order, or give one to a crystal that really has none."], "values": {"band_gap_eV": 2.06, "gap_type": "direct", "least_direct_gap_eV": 2.06, "band_gap_with_spin_orbit_eV": 1.75, "sizes_of_the_largest_moments_within_atomic_spheres_μB": {"V": 2.2}}, "structure": {"cell": {"a": 5.369, "c": 4.056}, "sites": [["Tl", "1a", 0, 0, 0], ["V", "1d", 0.5, 0.5, 0.5], ["Br", "2e", 0, 0.5, 0.5], ["F", "1c", 0.5, 0.5, 0]], "relaxed_in": "r²SCAN+U+rVV10 (U = 1 eV on V)", "starting_structure": "a calculated one from the Alexandria database"}, "ground_state": {"method": "r²SCAN+U+rVV10", "program": "dft", "energy_above_hull_meV_per_atom": 74, "band_gap_eV": 1.36, "band_gap_with_spin_orbit_eV": 1.05, "magnetic_order": "antiferromagnetic"}, "notes_on_the_results": {"notes": ["The gap with spin–orbit coupling is HSE06's, less the 0.31 eV that the coupling takes from the gap in r²SCAN+U+rVV10 on this structure."]}, "run_times": {"this_property": ["HSE06 single point with band energies (10 atoms, 3×3×3 k-mesh, bands at 4 k-points, spin-polarised): 22 s on 16 vCPUs (Intel Xeon)."]}}